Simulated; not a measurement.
{"series": "Core levels of the products of the adsorption of the compounds MI4 on Ru(0001), with a quarter layer of O in hcp hollows (2×2)", "what_changes": "the central atom M", "about": "These values are gathered from the members' own records, and the series may have further members that aren't given here. A pair of members is compared in the methods that have both. The methods disagree on it if two put it in opposite orders, each by more than any stated margin, and it's otherwise too close to tell if one is within that margin. Signs are counted likewise. A percentage is null where the mean size is within the margin. Agreement between methods doesn't show that they're right.", "quantities": [{"quantity": "shift of the named atom's line from the free molecule's, in eV", "methods_and_checks": ["Plane-wave PAW DFT in VASP 6.6.1, as the difference of total energies with and without a core hole, corrected on a surface for the hole's periodic images. Each functional takes the same structure, which r²SCAN+rVV10 in our DFT code relaxed, mostly from a learned potential's proposal. Each element's binding energies are tied to one measured line, so the functionals' agreement on their size shows little, and it's their changes between members that test them. The runs have a frozen core, and on our test molecules r²SCAN's 2p shifts of Al, Si, P and S were on average 6 to 7% larger than all-electron PySCF's, by up to 0.6 eV, and some metals' were off by as large a share or more. A small shift whose initial- and final-state parts nearly cancel can be off by a larger one. A member with unlike atoms of an element gives the sort that its note names. Unless the quantity names an element, that atom can be of another element from one member to the next, as the one that binds comes first. Outside metals each face has its own zero, its vacuum level, so a change of binding energy between faces includes that of their potentials, and spectra wouldn't show it as it stands. Members can differ in their site and coverage, and their own records have the known errors."], "members": [{"member": "SiI4", "note": "2p3/2 of Si in ISi, bonded to I, and to O and Ru of the surface; counted from free SiI4's Si bonded to 4 I; its sort is unchecked against measurements", "r²SCAN": -3.37, "RPBE": -3.27, "PBEsol": -3.09}, {"member": "TiI4", "note": "The runs have no spin, and for such a Ti cases with and without spin compare poorly.", "RPBE": -3.01, "PBEsol": -2.82}]}, {"quantity": "I 3d5/2 binding energy from the Fermi level, in eV", "methods_and_checks": ["Plane-wave PAW DFT in VASP 6.6.1, as the difference of total energies with and without a core hole, corrected on a surface for the hole's periodic images. Each functional takes the same structure, which r²SCAN+rVV10 in our DFT code relaxed, mostly from a learned potential's proposal. Each element's binding energies are tied to one measured line, so the functionals' agreement on their size shows little, and it's their changes between members that test them. The runs have a frozen core, and on our test molecules r²SCAN's 2p shifts of Al, Si, P and S were on average 6 to 7% larger than all-electron PySCF's, by up to 0.6 eV, and some metals' were off by as large a share or more. A small shift whose initial- and final-state parts nearly cancel can be off by a larger one. A member with unlike atoms of an element gives the sort that its note names. Unless the quantity names an element, that atom can be of another element from one member to the next, as the one that binds comes first. Outside metals each face has its own zero, its vacuum level, so a change of binding energy between faces includes that of their potentials, and spectra wouldn't show it as it stands. Members can differ in their site and coverage, and their own records have the known errors."], "members": [{"member": "SiI4", "note": "3d5/2 of I, bonded to 3 Ru of the surface; its sort is unchecked against measurements", "r²SCAN": 619.67, "RPBE": 619.76, "PBEsol": 619.78}, {"member": "TiI4", "note": "3d5/2 of I, bonded to 3 Ru of the surface; its sort is unchecked against measurements", "r²SCAN": 619.66, "RPBE": 619.76, "PBEsol": 619.79}], "agreement": {"margin": 0.1, "all methods": {"on_each_member's_sign": {"agree": 2, "disagree": 0}, "on_each_pair's_order": {"agree": 0, "disagree": 0, "too_close_to_tell": 1}}, "RPBE against r²SCAN": {"on_each_member's_sign": {"agree": 2, "disagree": 0}, "on_each_pair's_order": {"agree": 0, "disagree": 0, "too_close_to_tell": 1}, "mean_difference": 0.095, "mean_absolute_difference_as_percent_of_the_mean_size": 0.0, "mean_absolute_difference_in_changes_between_members_as_percent_of_their_mean_size": null}, "PBEsol against r²SCAN": {"on_each_member's_sign": {"agree": 2, "disagree": 0}, "on_each_pair's_order": {"agree": 0, "disagree": 0, "too_close_to_tell": 1}, "mean_difference": 0.12, "mean_absolute_difference_as_percent_of_the_mean_size": 0.0, "mean_absolute_difference_in_changes_between_members_as_percent_of_their_mean_size": null}}}, {"quantity": "shift from the substrate's own line, of a surface atom that the species has changed, in eV", "methods_and_checks": ["Plane-wave PAW DFT in VASP 6.6.1, as the difference of total energies with and without a core hole, corrected on a surface for the hole's periodic images. Each functional takes the same structure, which r²SCAN+rVV10 in our DFT code relaxed, mostly from a learned potential's proposal. Each element's binding energies are tied to one measured line, so the functionals' agreement on their size shows little, and it's their changes between members that test them. The runs have a frozen core, and on our test molecules r²SCAN's 2p shifts of Al, Si, P and S were on average 6 to 7% larger than all-electron PySCF's, by up to 0.6 eV, and some metals' were off by as large a share or more. A small shift whose initial- and final-state parts nearly cancel can be off by a larger one. A member with unlike atoms of an element gives the sort that its note names. Unless the quantity names an element, that atom can be of another element from one member to the next, as the one that binds comes first. Outside metals each face has its own zero, its vacuum level, so a change of binding energy between faces includes that of their potentials, and spectra wouldn't show it as it stands. Members can differ in their site and coverage, and their own records have the known errors."], "members": [{"member": "SiI4", "note": "3d5/2 of surface Ru bonded to 9 Ru, and to Si of the species; its sort is unchecked against measurements", "r²SCAN": -0.23, "RPBE": -0.22, "PBEsol": -0.24}, {"member": "TiI4", "note": "3d5/2 of surface Ru bonded to O and 9 Ru, and to Ti of the species; its sort is unchecked against measurements", "r²SCAN": -0.11, "RPBE": -0.1, "PBEsol": -0.1}], "agreement": {"margin": 0.1, "all methods": {"on_each_member's_sign": {"agree": 1, "disagree": 0, "too_close_to_tell": 1}, "on_each_pair's_order": {"agree": 1, "disagree": 0}}, "RPBE against r²SCAN": {"on_each_member's_sign": {"agree": 1, "disagree": 0, "too_close_to_tell": 1}, "on_each_pair's_order": {"agree": 1, "disagree": 0}, "mean_difference": 0.01, "mean_absolute_difference_as_percent_of_the_mean_size": 5.9, "mean_absolute_difference_in_changes_between_members_as_percent_of_their_mean_size": 0.0}, "PBEsol against r²SCAN": {"on_each_member's_sign": {"agree": 1, "disagree": 0, "too_close_to_tell": 1}, "on_each_pair's_order": {"agree": 1, "disagree": 0}, "mean_difference": 0.0, "mean_absolute_difference_as_percent_of_the_mean_size": 5.9, "mean_absolute_difference_in_changes_between_members_as_percent_of_their_mean_size": 16.7}}}]}